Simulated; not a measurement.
{"formula": "CaLaRh4Sn2", "space_group": "P-6m2", "property": "orbital make-up of the electronic states", "method": {"name": "r²SCAN, with Löwdin's projections of the states", "program": "our DFT code", "known_error": "In our tests on 61 crystals, our DFT code and VASP agreed within 0.05 eV on a centre and 1 point on a share nine times in ten, but another choice of orbitals often changes a share by 10 to 60% of itself, and typically moves a centre by 0.1 eV, or by 0.3 for an early metal's d and 0.7 for a metal's p."}, "notes": ["Our DFT code projects the states on free atoms' orbitals, made orthogonal by Löwdin's method, and our own script averages over energy, so counts and shares are approximate.", "A shell's centre is the mean energy of the middle 80% of its filled states, over all its element's atoms, and its marks are the means around their 10% and 90% points. Its count includes its share of the bonds, so a formally empty shell has one too.", "Energies are from the Fermi level, and states are counted down to −12 eV, or −17 for La 5d, Sn 5s and Sn 5p. A shell may have gaps between its marks, so its centre is a mean and needn't be a level. Weight in a distant band can pull a mark far out, and the centre too.", "Densities of states are of both spins, and are converged to about 5%, except beside narrow peaks and in dips. Those at the Fermi level are averaged over about 0.1 eV, so beside a steep edge they take in its tail.", "The rest of the states lies in shells that aren't named, such as most elements' outer s, or in no orbital, as between the atoms. Most metals' empty p shells aren't projected on, so their neighbours' counts and shares take in part of that weight.", "The empty d shell of Ca is projected on for the shares, and not for the counts.", "The d shells of Ca and La are wide enough to take in part of the neighbours' states, so their weight in the filled states and at the Fermi level can be too high.", "The f shell of La is empty in the free atom, so its count is mixed in from other states, and its weight in the filled states and at the Fermi level depends much on the projection.", "These states are calculated without spin–orbit coupling, which would split Sn 5p."], "values": {"filled_shells": {"La 5d": {"electrons_per_atom": 2.0, "centre_eV": -2.54, "lower_mark_eV": -6.0, "upper_mark_eV": -0.6}, "La 4f": {"electrons_per_atom": 0.2, "centre_eV": -1.72, "lower_mark_eV": -3.5, "upper_mark_eV": -0.5}, "Rh 4d": {"electrons_per_atom": 8.6, "centre_eV": -2.07, "lower_mark_eV": -3.8, "upper_mark_eV": -0.8}, "Sn 5s": {"electrons_per_atom": 1.4, "centre_eV": -8.04, "lower_mark_eV": -8.7, "upper_mark_eV": -3.7}, "Sn 5p": {"electrons_per_atom": 2.7, "centre_eV": -3.28, "lower_mark_eV": -4.7, "upper_mark_eV": -0.8}}, "states_at_the_fermi_level_per_eV_per_atom": 0.57, "mean_states_per_eV_per_atom_in_ranges_from_the_fermi_level": {"−1.5 to 0 eV": 1.24, "−0.3 to 0 eV": 0.53, "0 to 0.3 eV": 0.54, "0 to 1.5 eV": 0.52}, "shares_at_the_fermi_level_percent": {"Rh 4d": 45, "Sn 5p": 21, "La 5d": 11, "Ca 3d": 7, "Sn 5s": 2, "La 4f": 1, "the rest": 14}, "states_at_the_fermi_level_per_eV_per_atom_of_its_element": {"Ca 3d": 0.31, "La 5d": 0.5, "La 4f": 0.042, "Rh 4d": 0.51, "Sn 5s": 0.046, "Sn 5p": 0.48}}, "structure": {"cell": {"a": 4.49, "c": 9.407}, "sites": [["Ca", "1a", 0, 0, 0], ["La", "1d", "1/3", "2/3", 0.5], ["Rh", "2g", 0, 0, 0.3231], ["Rh", "2h", "1/3", "2/3", 0.181], ["Sn", "2i", "2/3", "1/3", 0.2405]], "relaxed_in": "r²SCAN", "starting_structure": "a calculated one from the Open Quantum Materials Database"}, "ground_state": {"method": "r²SCAN", "program": "our DFT code", "energy_above_hull_meV_per_atom": 71, "magnetic_order": "none"}, "notes_on_the_results": {"notes": ["Within 1.5 eV of the Fermi level the density of states, per eV and atom and averaged over about 0.1 eV, is highest (2.15) at −1.10 eV. It stays above half of that from −2.38 to −0.73 eV, which reaches beyond those 1.5 eV. Within 1.5 eV of the Fermi level it is lowest (0.32) at +1.40 eV."]}, "run_times": {"this_property": ["Our DFT code, r²SCAN single point with density of states, 2 runs (8 atoms, 324 k-points, 2,023-point k-mesh for the density of states): 70 to 76 s each on 4 vCPUs (AMD EPYC).", "Of these, the runs added for the analysis of the shells (methods run: r²SCAN) used 4.7 vCPU-minutes.", "Of these, the runs added for the analysis of the Fermi level (methods run: r²SCAN) used 5.1 vCPU-minutes.", "A calculation may also rest on runs that weren't added for it."]}}